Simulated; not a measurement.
{"formula": "CuGeON", "space_group": "Pmc2_1", "property": "band gap", "method": {"name": "HSE06, without phonons or spin–orbit coupling, but for the values that name the coupling", "program": "dft", "known_error": "In our tests on 80 compounds of Cu or Ag, HSE06 missed the measured gap by 0.35 eV on average, and was usually too narrow."}, "notes": ["Coordinates of k are in the reciprocal axes of the conventional cell."], "values": {"band_gap_eV": 2.31, "gap_type": "indirect", "valence_top_at": "zone-boundary point k = (0.5, 0, 0)", "conduction_bottom_at": "Γ", "least_direct_gap_eV": 2.7, "least_direct_gap_at": "zone-boundary point k = (0.5, 0.5, 0)", "band_gap_with_spin_orbit_eV": 2.31}, "structure": {"cell": {"a": 3.066, "b": 6.745, "c": 5.1}, "sites": [["Cu", "2a", 0, 0.0112, 0], ["Ge", "2b", 0.5, 0.3512, 0.3187], ["O", "2b", 0.5, 0.4207, 0.6531], ["N", "2a", 0, 0.2054, 0.2626]], "relaxed_in": "r²SCAN", "starting_structure": "a calculated one from the Open Quantum Materials Database"}, "ground_state": {"method": "r²SCAN", "program": "dft", "energy_above_hull_meV_per_atom": 102, "band_gap_eV": 1.17, "magnetic_order": "none"}, "notes_on_the_results": {"notes": ["Spin–orbit coupling doesn't change the gap in r²SCAN on this structure, and so is taken not to change HSE06's."]}, "run_times": {"this_property": ["HSE06 single point with band energies (8 atoms, 144 k-points, bands at 1 k-point): 17 s on 16 vCPUs (AMD EPYC).", "r²SCAN+SOC single point with band energies (8 atoms, 96 k-points, with a search for the band edges over many further k-points): 15 s on 16 vCPUs (AMD EPYC).", "Together these used 8.5 vCPU-minutes.", "Of these, the runs added for a study of the band edges with spin–orbit coupling (methods run: r²SCAN+SOC) used 4.0 vCPU-minutes.", "A calculation may also rest on runs that weren't added for it."]}}